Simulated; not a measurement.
{"formula": "Mg2SnCl6", "space_group": "P-31m", "property": "refractive index and optical absorption", "method": {"name": "r²SCAN+rVV10 by independent particles, moved to HSE06's gap, without excitons, local fields, phonons or spin–orbit coupling", "program": "dft", "known_error": "In our tests on 54 crystals with direct gaps over 1.2 eV, it missed the refractive index measured below the gap by 3% on average, while Abbe numbers were about a quarter too high, and absorption near the edge was often only half the measured."}, "notes": ["The onsets rest on HSE06's gap, which is too narrow in such halides, and leave out excitons, which lower a real edge and so take back part of that error. In our tests on five, that gap lay from 1.5 eV under the measured edge of absorption to 0.3 above it.", "Coordinates of k are in the reciprocal axes of the conventional cell.", "The remaining notes are on the crystal's structure and ground state.", "The gap of a halide in r²SCAN+rVV10 is typically 25 to 35% too narrow, by our tests.", "With spin–orbit coupling a gap in r²SCAN+rVV10 is usually too narrow, so it needn't be nearer the real one than the gap without."], "caution": "Some of these results are doubtful; see the notes after them.", "structure": {"cell": {"a": 6.443, "c": 6.072}, "sites": [["Mg", "2c", "1/3", "2/3", 0], ["Sn", "1b", 0, 0, 0.5], ["Cl", "6k", 0.3625, 0, 0.2319]], "relaxed_in": "r²SCAN+rVV10", "starting_structure": "a calculated one from the Alexandria database"}, "values": {"refractive_index_at_long_wavelengths": 1.91, "electronic_permittivity": 3.64, "refractive_index_at_589_nm": 1.96, "refractive_index_at_589_nm_by_polarisation": {"across c": 1.96, "along c": 1.97}, "birefringence_at_long_wavelengths": 0.003, "birefringence_at_589_nm": 0.004, "abbe_number": 22, "onset_of_direct_absorption_at_1_per_μm_eV": 4.47, "onset_above_band_gap_eV": 0.04, "onset_of_direct_absorption_at_10_per_μm_eV": 4.58, "direct_absorption_at_589_nm_per_μm": 0, "efficiency_of_an_ideal_solar_cell_0.5_μm_thick_by_direct_absorption_percent": 0.0}, "ground_state": {"method": "r²SCAN+rVV10", "program": "dft", "energy_above_hull_meV_per_atom": 28, "magnetic_order": "none"}, "notes_on_the_results": {"notes": ["Every transition is moved up by 0.56 eV, which makes the least direct gap 4.47 eV, as in HSE06. The band gap in HSE06 is 4.43 eV, and without phonons nothing is absorbed between the two.", "The transition across r²SCAN+rVV10's least direct gap, at a point near k = (0.64, −0.32, 0.19), is allowed: its Kane energy 2|p|²/m is 4.07 eV, as a mean over polarisations (6.1 across c and 0.00 along c). That is summed over the 2 transitions within about 0.03 eV of the lowest.", "Some polarisation reaches 1 per μm at 4.47 eV, and at 4.56 eV all of them do, a spread of 0.09 eV. By axis, it is first reached at 4.47 eV across c and 4.56 eV along c.", "Up to 11 eV, the mean ε₂, smoothed by 0.1 eV, has peaks of 5.4 at 5.0 eV and 5.5 at 6.8 eV.", "Spin–orbit coupling, which is left out, narrows the least direct gap by 0.23 eV, and may move the onsets by as much."]}, "run_times": {"this_property": ["HSE06 single point with band energies (9 atoms, 3×3×3 k-mesh, bands at 6 k-points): 12 s on 16 vCPUs (Intel Xeon).", "r²SCAN+rVV10 single point with independent-particle optics (9 atoms, 96 k-points, 79 bands, k·p interpolation between the k-points): 46 s on 4 vCPUs (Intel Xeon).", "r²SCAN+rVV10 single point with independent-particle optics (9 atoms, 96 k-points, 1 k-point for the optics, 21 empty bands): 24 s on 4 vCPUs (Intel Xeon).", "Together these used 7.9 vCPU-minutes."]}}